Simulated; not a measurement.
{"formula": "NaCd2Cl5", "space_group": "Cmcm", "property": "Bader charges", "method": {"name": "r²SCAN+rVV10, with Bader's analysis of the density", "program": "our DFT code", "known_error": "In our tests on over 100 crystals, our DFT code's and VASP's mean charges of an element differed by 0.01 e in the median, and by about 0.3 e at most, in perchlorates, where our DFT code's match a calculation with all the electrons."}, "notes": ["Sites are numbered by element in the order of the structure's list, and are given only where an element's atoms differ by 0.05 e or more.", "A Bader charge is not an oxidation state: in a salt it's usually smaller, and in an alloy it also counts how the atoms share the space.", "Our own script averages the atoms' charges, and gives any maximum of the density on a bond between two like atoms of a non-metal or metalloid to those atoms.", "The remaining notes are on the crystal's structure and ground state.", "The gap of a halide in r²SCAN+rVV10 is typically 25 to 35% too narrow, by our tests."], "values": {"mean_charges_e": {"Na": 0.88, "Cd": 1.24, "Cl": -0.67}, "charges_of_unlike_sites_e": {"Cl1": -0.71, "Cl2": -0.65, "Cl3": -0.67}, "mean_basin_volumes_Å3": {"Na": 9.2, "Cd": 16.2, "Cl": 31.5}}, "structure": {"cell": {"a": 5.269, "b": 12.614, "c": 12.892}, "sites": [["Na", "4c", 0, 0.2205, 0.25], ["Cd", "8f", 0, 0.1393, 0.5585], ["Cl", "4c", 0, 0.7799, 0.25], ["Cl", "8f", 0, 0.0519, 0.1213], ["Cl", "8f", 0, 0.3242, 0.0512]], "relaxed_in": "r²SCAN+rVV10", "starting_structure": "a calculated one from the Alexandria database"}, "ground_state": {"method": "r²SCAN+rVV10", "program": "our DFT code", "energy_above_hull_meV_per_atom": 60, "magnetic_order": "none"}, "notes_on_the_results": {"notes": ["The basins leave out 7% of the cell, where the density is under 0.001 electrons per bohr³."]}, "run_times": {"this_property": ["Our DFT code, r²SCAN+rVV10 single point with Bader charges (16 atoms, 80 k-points): 18 s on 4 vCPUs (AMD EPYC)."]}}